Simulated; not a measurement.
{"formula": "HfAl3", "space_group": "I4/mmm", "property": "Seebeck coefficient against doping and temperature", "of": {"carriers": "holes"}, "method": {"name": "Boltzmann equation at a constant relaxation time, on r²SCAN's bands with spin–orbit coupling", "program": "Our DFT code and BoltzTraP2 26.3.1", "known_error": "In our tests on six undoped semimetals at 300 K, it had the wrong sign in four, and missed the measured coefficients by 9 to 177 μV/K. In later tests with our DFT code on ScAs and WSi₂, whose bands overlap by over 1 eV, it had the right signs, and missed their small coefficients by up to 7 μV/K. Our only test on a doped crystal whose bands overlap by over 0.1 eV in r²SCAN was Cu₃SbSe₄, which is really a semiconductor, and there it missed measured coefficients by up to 340 μV/K. Our checks add no k-points between the lines that a note describes, so a value can occasionally be off by several times what they show, above all where many bands cross near an edge, as in a supercell."}, "notes": ["Each mass is that of one parabolic band with as many holes and the same conductivity or Seebeck coefficient. Those are of the holes alone, and count the undoped crystal's own among them. The Seebeck mass is null where no such band was found.", "The values without an axis are for grains of all orientations side by side.", "While one sign of carrier conducts, the coefficient depends on how the relaxation time changes with energy, and not on its length. The second set of values has scattering in proportion to the density of states, which in doped crystals missed measurements by more, nearly always falling short, and sometimes had the wrong sign. Among undoped semimetals it had the measured sign in CoSi, NbP, NbAs, TaAs and ScAs, but on r²SCAN's bands not in Fe₂VAl.", "Doping only moves the Fermi level in the static crystal's bands, which is crude at 10²¹ per cm³. Phonon drag and polarons are left out, and whether the crystal can be so doped or so heated isn't calculated."], "caution": "Some of these results are doubtful; see the notes after them.", "structure": {"cell": {"a": 3.974, "c": 17.07}, "sites": [["Hf", "4e", 0, 0, 0.1194], ["Al", "4c", 0, 0.5, 0], ["Al", "4d", 0, 0.5, 0.25], ["Al", "4e", 0, 0, 0.3749]], "relaxed_in": "r²SCAN", "starting_structure": "a calculated one from the Materials Project"}, "values": {"net_doping_per_cm3": [1e+18, 1e+19, 1e+20, 1e+21], "seebeck_coefficient_microvolt_per_K": {"300 K": [1, 1, 1, -1], "600 K": [-1, -1, -1, -2], "900 K": [-3, -3, -3, -3]}, "seebeck_coefficient_with_scattering_by_density_of_states_microvolt_per_K": {"300 K": [9, 9, 9, 8], "600 K": [12, 12, 12, 12], "900 K": [13, 13, 13, 13]}, "seebeck_coefficient_by_axis_microvolt_per_K": {"a": {"300 K": [2, 2, 2, 0], "600 K": [2, 2, 2, 0], "900 K": [0, 0, 0, -1]}, "c": {"300 K": [-5, -5, -5, -6], "600 K": [-9, -9, -10, -10], "900 K": [-12, -12, -12, -12]}}, "conductivity_over_relaxation_time_1e18_per_ohm_m_s": {"300 K": [430, 430, 430, 430], "600 K": [430, 430, 430, 430], "900 K": [430, 430, 430, 420]}, "conductivity_over_relaxation_time_by_axis_1e18_per_ohm_m_s": {"a": {"300 K": [510, 510, 510, 520], "600 K": [510, 510, 510, 510], "900 K": [510, 510, 510, 510]}, "c": {"300 K": [270, 270, 270, 260], "600 K": [270, 270, 270, 260], "900 K": [270, 270, 270, 260]}}, "undoped_seebeck_coefficient_microvolt_per_K": {"300 K": 1, "600 K": -1, "900 K": -3}, "undoped_seebeck_coefficient_with_scattering_by_density_of_states_microvolt_per_K": {"300 K": 9, "600 K": 12, "900 K": 13}, "undoped_seebeck_coefficient_by_axis_microvolt_per_K": {"a": {"300 K": 2, "600 K": 2, "900 K": 0}, "c": {"300 K": -5, "600 K": -9, "900 K": -12}}, "undoped_conductivity_over_relaxation_time_1e18_per_ohm_m_s": {"300 K": 430, "600 K": 430, "900 K": 430}, "undoped_conductivity_over_relaxation_time_by_axis_1e18_per_ohm_m_s": {"a": {"300 K": 510, "600 K": 510, "900 K": 510}, "c": {"300 K": 270, "600 K": 270, "900 K": 270}}, "undoped_carriers_of_each_sign_per_cm3": {"300 K": 4.5e+21, "600 K": 4.5e+21, "900 K": 4.5e+21}, "fermi_level_below_the_valence_band_top_eV": {"300 K": [0.93, 0.93, 0.93, 0.99], "600 K": [0.93, 0.93, 0.94, 1.0], "900 K": [0.93, 0.93, 0.94, 1.0]}, "conductivity_mass_in_electron_masses": {"300 K": [0.51, 0.51, 0.52, 0.58], "600 K": [0.53, 0.53, 0.54, 0.59], "900 K": [0.55, 0.55, 0.56, 0.61]}, "seebeck_mass_in_electron_masses": {"300 K": [0.59, 0.59, 0.54, null], "600 K": [0.55, 0.54, 0.52, 0.26], "900 K": [0.54, 0.53, 0.52, 0.36]}, "highest_power_factor_over_relaxation_time_1e10_W_per_m_K2_s": {"300 K": null}, "doping_at_that_power_factor_per_cm3": {"300 K": null}, "seebeck_coefficient_at_that_power_factor_microvolt_per_K": {"300 K": null}, "overlap_of_these_bands_eV": 2.51}, "ground_state": {"method": "r²SCAN", "program": "our DFT code", "energy_above_hull_meV_per_atom": 0, "magnetic_order": "none"}, "notes_on_the_results": {"notes": ["The undoped crystal's own electrons and holes change the coefficient by 10 μV/K or more up to 10²¹ per cm³ at 300 K, up to 10²¹ at 600 K and up to 10²¹ at 900 K, and the second set's often at heavier doping and lower temperature too. Those values, of which some even have their sign reversed, hang on the overlap, and on giving electrons and holes the same relaxation time.", "The bands have an overlap of 2.51 eV, against an overlap of 2.49 eV without spin–orbit coupling. A narrow gap or an overlap can change much with the method, and these results with it.", "Within 0.3 eV of their top, the valence bands have maxima at a point near k = (0.36, 0, 0.99) (4 valleys) and at Γ (one valley, 0.10 eV lower). Here k is in the reciprocal axes of the conventional cell. Valleys with a barrier of under 15 meV between them count as one. Where two bands cross, the interpolation can make the crossing look like a valley.", "The sums count the calculated bands' states within 1.2 eV of the band edges, with BoltzTraP2's limit on the Fermi function's argument (fd._FD_XMAX) set to 60. For the second set, our script finds the mean squared velocity at each energy in bins of 0.005 meV, on up to eight randomly shifted k-meshes.", "BoltzTraP2 interpolated the bands from 2,786 k-points that symmetry leaves distinct, and misses further points in and around the overlap by about 5 meV. The crystal's lattice planes lie up to 8.5 Å apart, so each k-point near a band edge was put on a line of 16 across the zone, at right angles to those planes. As a check, the sums were repeated with lines of half as many, and with a Fourier series that is smoother from one line to the next, and on a coarser mesh of the interpolated bands, each time with other random shifts. That changes the given tables of Seebeck coefficients and conductivities by 1% or less, with a coefficient's size taken as at least 86 μV/K and at most 500. Any that it changes by over 5%, or doesn't give, is null, as is an axis's coefficient wherever its conductivity is. So is any mass or power factor that rests on one, or itself changes by over 10%, or whose best doping isn't settled.", "If the real crystal has a gap, even HSE06 may leave it too narrow or closed, since the structure was relaxed without one, which can move the bonds that set it.", "The undoped values hang on the overlap, and the coefficient above all on the assumption that electrons and holes have the same relaxation time. At 600 and 900 K the two sets disagree even in its sign, so the bands alone don't settle it.", "The highest power factor is sought among the dopings of 10¹⁷ to 10²¹ per cm³ that give the coefficient the carriers' own sign, and leave the Fermi level within 0.5 eV of the overlap. At 600 and 900 K there is no such doping.", "The remaining notes are on the crystal's structure and ground state.", "Only estimates put some other structures of this formula higher, so one may still be lower. They rest partly on a stored DFT result in ABINIT's r²SCAN, shifted by a fit to the scale of our DFT code's r²SCAN, and partly on a structure that a learned potential relaxed, and DFT didn't."]}, "run_times": {"this_property": ["Our DFT code, r²SCAN+SOC single point with band energies, 4 runs (8 atoms, 512 k-points): from 26 s (bands at 48 k-points) to 30 s (bands at 253 k-points) on 16 vCPUs, summing to 1.8 min.", "Our DFT code, r²SCAN+SOC single point with band energies, 9 runs (8 atoms, 512 k-points): from 2.0 min (bands at 222 k-points) to 2.6 min (bands at 223 k-points) on 4 vCPUs (Intel Xeon), summing to 21 min.", "BoltzTraP2, band interpolation and Boltzmann transport, 4 runs (8 atoms, 15 bands): from 1.7 min to 4.5 min (both of those: 2,786 irreducible k-points) on 4 vCPUs (AMD EPYC), summing to 11 min.", "BoltzTraP2, band interpolation and search for valleys (8 atoms, 15 bands, 791 irreducible k-points): 27 s on 4 vCPUs (Intel Xeon).", "Together these used 2.7 vCPU-hours."]}}